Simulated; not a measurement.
{"formula": "Hf2ZrNi4Sb4", "space_group": "I-42m", "property": "infrared spectrum", "method": {"name": "r²SCAN, from the harmonic vibrations at Γ and the Born charges", "program": "dft", "known_error": "In our tests of r²SCAN on 200 measured infrared and Raman lines of 41 crystals, half of the frequencies were within 1.6% and nine in ten within 7%, soft ones worst, but no intensity was compared with a measurement."}, "notes": ["By symmetry, the optical modes are 3A1 + 2B1, seen in Raman spectra alone; 5B2 + 9E, seen in both Raman and infrared spectra; and 2A2, seen in neither.", "Only a few kinds of bond are examined in naming a mode's motion, so it may also stretch others.", "The lines are at their harmonic, transverse frequencies. Stability away from Γ wasn't calculated. Intensities are areas, averaged over directions and for a mole of the formula as it's written. A relative one has the largest as 100, and is null where symmetry forbids the line. Brackets give the direction of the field that is absorbed. Only the main shares of the kinetic energy are given.", "The values leave out spin–orbit coupling."], "caution": "The crystal's structure or ground state is in some doubt; see the notes after the results.", "values": {"infrared_active_lines": 14, "strongest_line_cm-1": 221, "its_intensity_km_per_mol": 809, "total_intensity_km_per_mol": 2414, "highest_polar_longitudinal_frequency_cm-1": 258, "lines": [{"frequency_cm-1": 95, "symmetry": "E (⊥ c)", "relative_intensity": 0, "raman_active": true, "kinetic_energy": "Sb 53%, Hf 43%"}, {"frequency_cm-1": 105, "symmetry": "B2 (∥ c)", "relative_intensity": 0, "raman_active": true, "kinetic_energy": "Sb 55%, Hf 31%"}, {"frequency_cm-1": 109, "symmetry": "E (⊥ c)", "relative_intensity": 1, "raman_active": true, "kinetic_energy": "Sb 69%, Hf 30%"}, {"frequency_cm-1": 119, "symmetry": "E (⊥ c)", "relative_intensity": 0, "raman_active": true, "kinetic_energy": "Sb 49%, Zr 26%, Hf 25%"}, {"frequency_cm-1": 120, "symmetry": "A1", "relative_intensity": null, "raman_active": true, "kinetic_energy": "Sb 90%"}, {"frequency_cm-1": 136, "symmetry": "B1", "relative_intensity": null, "raman_active": true, "kinetic_energy": "Hf 92%"}, {"frequency_cm-1": 158, "symmetry": "E (⊥ c)", "relative_intensity": 2, "raman_active": true, "kinetic_energy": "Sb 37%, Ni 36%, Hf 27%"}, {"frequency_cm-1": 160, "symmetry": "A2", "relative_intensity": null, "raman_active": false, "kinetic_energy": "Sb 83%, Ni 17%"}, {"frequency_cm-1": 165, "symmetry": "E (⊥ c)", "relative_intensity": 0, "raman_active": true, "kinetic_energy": "Ni 52%, Sb 35%"}, {"frequency_cm-1": 185, "symmetry": "B2 (∥ c)", "relative_intensity": 0, "raman_active": true, "kinetic_energy": "Zr 49%, Sb 34%"}, {"frequency_cm-1": 197, "symmetry": "B2 (∥ c)", "relative_intensity": 6, "raman_active": true, "kinetic_energy": "Sb 48%, Ni 26%, Hf 23%"}, {"frequency_cm-1": 202, "symmetry": "B1", "relative_intensity": null, "raman_active": true, "kinetic_energy": "Ni 92%", "motion": "stretches Ni–Sb"}, {"frequency_cm-1": 207, "symmetry": "E (⊥ c)", "relative_intensity": 2, "raman_active": true, "kinetic_energy": "Ni 43%, Sb 35%", "motion": "stretches Ni–Sb"}, {"frequency_cm-1": 215, "symmetry": "A1", "relative_intensity": null, "raman_active": true, "kinetic_energy": "Ni 95%", "motion": "stretches Ni–Sb"}, {"frequency_cm-1": 216, "symmetry": "B2 (∥ c)", "relative_intensity": 20, "raman_active": true, "kinetic_energy": "Ni 75%", "motion": "stretches Ni–Sb"}, {"frequency_cm-1": 220, "symmetry": "E (⊥ c)", "relative_intensity": 26, "raman_active": true, "kinetic_energy": "Sb 39%, Ni 37%", "motion": "stretches Ni–Sb"}, {"frequency_cm-1": 221, "symmetry": "E (⊥ c)", "relative_intensity": 100, "raman_active": true, "kinetic_energy": "Ni 64%, Sb 21%", "motion": "stretches Ni–Sb"}, {"frequency_cm-1": 225, "symmetry": "A2", "relative_intensity": null, "raman_active": false, "kinetic_energy": "Ni 83%, Sb 17%", "motion": "stretches Ni–Sb"}, {"frequency_cm-1": 232, "symmetry": "A1", "relative_intensity": null, "raman_active": true, "kinetic_energy": "Ni 95%", "motion": "stretches Ni–Sb"}, {"frequency_cm-1": 234, "symmetry": "B2 (∥ c)", "relative_intensity": 71, "raman_active": true, "kinetic_energy": "Ni 68%, Zr 23%", "motion": "stretches Ni–Sb"}, {"frequency_cm-1": 247, "symmetry": "E (⊥ c)", "relative_intensity": 67, "raman_active": true, "kinetic_energy": "Ni 45%, Zr 34%, Sb 20%", "motion": "stretches Ni–Sb"}]}, "structure": {"cell": {"a": 6.053, "c": 11.943}, "sites": [["Hf", "4d", 0, 0.5, 0.25], ["Zr", "2a", 0, 0, 0], ["Ni", "8i", 0.2399, 0.2399, 0.1298], ["Sb", "4c", 0, 0.5, 0], ["Sb", "4e", 0, 0, 0.2631]], "relaxed_in": "r²SCAN", "starting_structure": "a calculated one from the Open Quantum Materials Database"}, "ground_state": {"method": "r²SCAN", "program": "dft", "energy_above_hull_meV_per_atom": 0, "magnetic_order": "none"}, "notes_on_the_results": {"notes": ["The Born charges, as means over directions and each element's atoms, are 2.66 for Hf, 2.57 for Zr, −3.01 for Ni and 1.03 for Sb. A line's dipole needn't follow from the mean Born charges, since their principal values run from 2.00 to 2.86 for Zr and from 0.57 to 1.50 for Sb.", "The remaining notes are on the crystal's structure and ground state.", "Without spin–orbit coupling, a narrow gap in r²SCAN of a compound of Sb, Te, Hg or Tl can be too wide as well as too narrow."]}, "run_times": {"this_property": ["r²SCAN DFPT Γ-point phonons, permittivity and Born charges with their ground state (11 atoms, 5×5×5 k-mesh, further k-points of its own for the field's response): 89 s on 16 vCPUs (AMD EPYC)."]}}